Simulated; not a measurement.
{"formula": "Sc2VRu5Si2", "space_group": "P4/mbm", "property": "optical response and colour of a metal", "method": {"name": "r²SCAN", "program": "dft", "known_error": "In our tests on 21 metals, its reflectance near 633 nm missed the measured one by 4 percentage points in the median, but by 19 to 28 in copper, TiN and AuAl₂, and in an earlier test by 38 in VN."}, "notes": ["The spectrum is that of independent particles, without local fields or spin–orbit coupling. The free electrons' damping isn't calculated, but taken as 0.1 eV. The transitions between bands are smeared by 0.1 eV, and their lifetimes, which would smooth peaks and dips, are left out.", "A reflectance is a flat surface's at normal incidence, and the colour is that of its mirror reflection in daylight. They and ε are means over polarisations. The film is free-standing and has that mean ε, and the sunlight is AM1.5G. The sphere is far smaller than the wavelength, and a value for a range is a mean over photon energy.", "The lowest plasmon is taken as the first energy at which ε₁ rises through zero with an ε₂ under 2, or under 5 if that zero is sharp. The strongest peak of energy loss can lie far higher. Over 8 eV ε₁ often grazes zero, so the plasmon can be many eV wide, and another zero could have counted. Its energy hasn't been tested against measurement."], "values": {"unscreened_plasma_energy_of_free_electrons_eV": 2.43, "least_unscreened_plasma_energy_over_polarisations_eV": 1.84, "polarisation_of_plasmon_and_onset": "along c", "lowest_plasmon_eV": 20.99, "interband_onset_eV": null, "reflectance_percent": {"450 nm": 55, "550 nm": 55, "633 nm": 56, "650 nm": 56}, "permittivity_at_633_nm": {"ε1": 13, "ε2": 30}, "interband_ε2": {"0.5 eV": 16, "0.75 eV": 9.3, "1 eV": 14, "1.25 eV": 23, "1.5 eV": 31, "2 eV": 29, "3 eV": 25, "5 eV": 11}, "colour_CIELAB": {"L*": 79, "a*": 1, "b*": 0, "C*": 1}, "sunlight_absorbed_by_an_opaque_piece_percent": 46, "daylight_through_a_10_nm_film_percent": 15, "width_of_hyperbolic_range_eV": 0.0, "absorption_of_a_small_sphere_in_water_um2_per_um3": {"400 to 700 nm": 8.4, "700 to 1350 nm": 2.4}, "mean_interband_ε2_from_800_to_2500_nm": 18}, "structure": {"cell": {"a": 9.691, "c": 3.128}, "sites": [["Sc", "4g", 0.1717, 0.6717, 0], ["V", "2a", 0, 0, 0], ["Ru", "2c", 0, 0.5, 0.5], ["Ru", "8j", 0.0677, 0.2017, 0.5], ["Si", "4g", 0.3706, 0.8706, 0]], "relaxed_in": "r²SCAN", "starting_structure": "a calculated one from the Alexandria database"}, "ground_state": {"method": "r²SCAN", "program": "dft", "energy_above_hull_meV_per_atom": 0, "magnetic_order": "none"}, "notes_on_the_results": {"notes": ["The free electrons' plasma energy is 2.43 eV (1.8 across c and 3.3 along c). The plasmon is given for light polarised along c, where the crystal conducts best. That polarisation's ε₁ first rises through zero at 0.62 eV, but with an ε₂ of 8.7 that is too damped to count as a plasmon. The lowest zero that is sharp, or has little loss, is the plasmon at 20.99 eV.", "Up to 8 eV, the mean ε₂ of the transitions between bands has a local peak of 32 at 1.6 eV. For light polarised along c, the ε₂ of the transitions between bands is already over 1 at 0.3 eV, the lowest energy that is looked at, so no onset is given. A clear window, in which it stays under 1 just above the plasmon, is looked for only where the plasmon lies under 5 eV.", "Between 0.5 and 5 eV, a small sphere of it in water absorbs with its most prominent peak at 0.60 eV, where its cross-section for each volume is 4.4 μm² per μm³ and ε is −3.3 + 9.2i for the polarisation that absorbs most. By 5 eV that cross-section has risen further, to 48. The sphere's plasmon needs ε₁ near −3.5 and a small ε₂.", "From 0.55 eV to 0.62 eV, ε₁ is negative for one polarisation and positive for another, and that is the widest of several such stretches. But to count as hyperbolic it has to be larger in size than ε₂ in both, and no such range is 0.05 eV wide. Within that stretch it comes nearest at 0.60 eV, where ε is 5.7 + 16i across c and −3.3 + 9.2i along c."]}, "run_times": {"this_property": ["r²SCAN single point with independent-particle optics (20 atoms, 224 k-points, 112-point k-mesh for the optics, 294 bands, k·p interpolation between the k-points): 4.8 min on 4 vCPUs (AMD EPYC)."]}}